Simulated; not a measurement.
{"fragment": "MoO(NH2)Cl", "formula": "MoH2NOCl", "face": "β-Mo₂N(001)", "about": "Part of a network of reactions for the thermal atomic layer deposition of Mo2N on itself. The slab was cut from the crystal at rev-vdW-DF2's lattice (a = 4.244, c = 7.987 Å), and is 10.3 Å thick, with its lowest 67% of atoms held and Mo and N outermost. In rev-vdW-DF2 it had the lowest surface energy of 12 endings with the film's own formula, of 8 low-index faces that aren't polar, each in its smallest cell. In rev-vdW-DF2's tests of this slab with Cl, CO and an adatom, a finer k-mesh than the energies' moved an energy of adsorption by up to 0.03 eV (1.3%), a wider cell (where the site was the same) by 0.01 eV (0.4%), and more held layers by 0.01 eV (0.6%), where the percentages are of those energies' mean size. In rev-vdW-DF2 3.5% of the bulk crystal's phonon modes are imaginary, down to 125i cm⁻¹, so it may distort, though this slab didn't. By that functional's static energies this ending would take up more N wherever the film is stable, so a lone fragment here binds to a face that would probably be partly covered. Vibrations are taken on a rigid slab, so by the reduced mass the stretch of a bond to one of its N, other than H's, can be a quarter or more too low. The film is taken to be this form of the crystal, though it may grow in another, or be amorphous.", "method": "Plane-wave PAW DFT. rev-vdW-DF2 made the structures and vibrations, from starts that learned potentials proposed, and r²SCAN+rVV10, optB88-vdW and RPBE are single points on those structures. optB88-vdW is close kin to rev-vdW-DF2, so their agreement shows little, and RPBE has no dispersion, so it binds large fragments too weakly. A star marks what is adsorbed. Each fragment is alone in its cell on a clean face, where a film that grows is crowded and rough. Energies are electronic, with no zero-point energy unless they say so. The slab is Mo72N36, with its lowest 72 atoms held, in a cell of 1.08 nm² by 27.5 Å, with a dipole correction. Its k-mesh is 2×2 shifted for structures and 3×3 shifted for energies, which are extrapolated from a Gaussian smearing of 0.2 eV. Each energy had a search for lower electronic states. rev-vdW-DF2's also tested for a magnet, and the other methods have spin only where it found one. Free molecules and solids were relaxed in rev-vdW-DF2 too, in cells and meshes of their own, and each method has one cutoff for them and the slab. Atoms count as bonded within 1.22 times the sum of their covalent radii plus 0.1 Å, and hollows of different stacking aren't told apart. Wavenumbers are with the slab held still, so by the reduced mass the stretch of a bond to one of its atoms is too low, by up to about half where that atom is much the lighter.", "search": "The learned potential PET-MAD relaxed 112 starts, which were made by docking it at random sites. It then tried 64 changes to the lowest. Another learned potential relaxed 144 more starts. DFT relaxed 5 of the proposed structures.", "known_errors": ["Against 9 binding energies of H, O and small molecules on Ru, Rh and Ir, derived from measurements, the mean absolute error was 0.33 eV (29% of the mean size) in rev-vdW-DF2, 0.49 (43%) in r²SCAN+rVV10, 0.33 (29%) in optB88-vdW and 0.29 (25%) in RPBE. In rev-vdW-DF2, all of them were too strong. RPBE's error is mostly that of NH₃ and two alkanes, which it binds too weakly or not at all. In rev-vdW-DF2, 7 differences between them of over 0.2 eV (0.61 on average) were 25% off, and 100% had the right sign. So rev-vdW-DF2 missed our pass mark (0.2 eV and 25%, with differences under 50% off and 85% right in sign). Trends between faces are barely tested. No measured case had a halogen, a precursor or a large ligand, or was on Mo or a compound.", "In all 26 whole reactions that were checked against tabulated enthalpies (of metal halides, carbonyls and RuO₄), all four methods put the way from the gaseous precursor to the film too far uphill, by a mean 1.6 to 1.9 eV a molecule (47% to 57% of the mean size). Their spread doesn't show this error, and how it's shared among the steps is unknown.", "A random 75 early fragments were searched again, about three times as hard and from another seed. In rev-vdW-DF2 that found a state over 0.1 eV lower (3% of a mean formation energy) in 6 of them, by at most 0.8 eV. The larger ones among them had had about 50 to 65 starts on PET-MAD, where later ones have 112."], "first_starts_that_became_something_else_on_PET-MAD": {"MoO(NH2)* + Cl*": 7, "MoOCl* + NH2*": 1}, "formation_energy_eV": {"reaction": "Mo(solid) + HCl(g) + NH3(g) + H2O(g) → MoO(NH2)Cl* + 2 H2(g)", "rev-vdW-DF2": -3.59, "r²SCAN+rVV10": -3.88, "optB88-vdW": -3.81, "RPBE": -2.23, "range": "1.65 eV, 49% of their mean size (0.29 eV without RPBE)", "signs": "agree"}, "in_rev-vdW-DF2": {"bonded": "Mo to 4 Mo; Cl to 1 Mo; N to 1 Mo; O to 1 Mo", "bonds_to_the_slab_Å": {"Mo1–Mo(s)": [2.65, 2.65, 2.7, 2.83], "Cl2–Mo(s)": [2.51], "N3–Mo(s)": [2.17], "O6–Mo(s)": [2.02]}, "own_bonds_Å": {"Mo1–Cl2": 2.6, "Mo1–N3": 2.14, "N3–H4": 1.02, "N3–H5": 1.02, "Mo1–O6": 1.82}, "bader_charge_e": -0.98, "bader_charges_e": {"Mo1": 1.05, "Cl2": -0.61, "N3": -1.19, "H4": 0.36, "H5": 0.36, "O6": -0.95}, "work_function_eV": {"clean": 4.15, "with_it": 4.26}, "d_band_centre_of_the_bonded_atoms_when_clean_eV": -0.3, "largest_move_of_a_slab_atom_Å": 0.13, "wavenumbers_cm-1": "89 99 120 150 191 215 233 251 365 405 515 592 702 717 752 1482 3351 3440", "poses_and_their_eV_above_it_on_the_structures_mesh": [["Mo to 4 Mo; Cl to 1 Mo; N to 1 Mo; O to 1 Mo", 0.0], ["Mo to 4 Mo; Cl to 1 Mo; N to 1 Mo; O to 1 Mo", 0.16], ["Mo to 4 Mo; N to 1 Mo; O to 1 Mo", 0.22], ["Mo to 4 Mo; Cl to 1 Mo; N to 1 Mo; O to 1 Mo", 0.33]], "structure_Å": "Mo1 0.00 0.00 1.49; Cl2 1.95 -1.54 2.27; N3 1.41 1.56 1.90; H4 2.25 1.28 2.40; H5 1.10 2.47 2.25; O6 -1.34 -1.22 1.72; Mo(s) -1.47 -1.41 -0.29; Mo(s) 1.56 1.58 -0.26; Mo(s) -1.33 1.55 -0.19; Mo(s) 1.51 -1.37 -0.20"}, "run_times": ["a search for a fragment's poses with the learned potential PET-MAD (114 atoms): 842 s on 16 vCPUs (AMD EPYC).", "relaxations with a learned potential, and not DFT (114 atoms): 30 s on one shared H100.", "rev-vdW-DF2 relaxation of a slab, 6 runs (108 to 114 atoms): 56 to 773 s each on 16 vCPUs (AMD EPYC, Intel Xeon).", "rev-vdW-DF2 single point on a slab, with a search for lower electronic states, 3 runs (108 to 114 atoms): 31 to 1,610 s each on 16 vCPUs (AMD EPYC, Intel Xeon).", "r²SCAN+rVV10 single point on a slab, with a search for lower electronic states, 2 runs (108 to 114 atoms): 227 to 601 s each on 16 vCPUs (AMD EPYC, Intel Xeon).", "optB88-vdW single point on a slab, with a search for lower electronic states, 2 runs (108 to 114 atoms): 95 to 106 s each on 16 vCPUs (Intel Xeon).", "RPBE single point on a slab, with a search for lower electronic states, 2 runs (108 to 114 atoms): 57 to 122 s each on 16 vCPUs (AMD EPYC, Intel Xeon).", "rev-vdW-DF2 force constants of an adsorbate by finite differences in the DFT code (114 atoms): 1,414 s on 16 vCPUs (Intel Xeon)."]}